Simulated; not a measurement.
{"formula": "RbNa2HgF8", "space_group": "P-1", "property": "electric field gradients and quadrupole couplings", "method": {"name": "r²SCAN", "program": "dft", "known_error": "These runs use the DFT code's usual PAW data, as the ground state did."}, "notes": ["The gradients are for atoms at rest. Vzz is the tensor's principal value of largest size. A coupling is the size of eQVzz/h, for the isotope's tabulated quadrupole moment Q (Stone, IAEA, INDC(NDS)-0833, 2021). A site's number counts its element's sites in the structure's order.", "Spin–orbit coupling is left out, which can move the gradients at and beside Hg. In our tests it moved some heavy elements' by next to nothing, and Bi's in Bi₂Se₃ by over half.", "We haven't compared a gradient at Hg with measurement, so the known error doesn't cover it.", "The gradients are those of the magnetic state, whose order, uneven filling of the orbitals or slight distortion can give a site a gradient or an asymmetry that the structure's symmetry forbids. Where it makes a site's atoms differ, the largest is given. An NQR line leaves out the hyperfine field of that order, which would split it.", "The remaining notes are on the crystal's structure and ground state.", "The gap of a halide in r²SCAN is typically 25 to 35% too narrow, by our tests.", "r²SCAN can choose the wrong magnetic order, or give one to a crystal that really has none."], "structure": {"cell": {"a": 5.101, "b": 4.933, "c": 7.879, "alpha": 90.24, "beta": 90.19, "gamma": 91.41}, "sites": [["Rb", "1a", 0, 0, 0], ["Na", "2i", 0.4989, 0.4996, 0.7236], ["Hg", "1b", 0, 0, 0.5], ["F", "2i", 0.2271, 0.8506, 0.3042], ["F", "2i", 0.2496, 0.3397, 0.4988], ["F", "2i", 0.2315, 0.856, 0.6956], ["F", "2i", 0.3095, 0.4825, 0.9998]], "relaxed_in": "r²SCAN", "starting_structure": "a calculated one from the Alexandria database"}, "values": {"sites": {"Rb": {"Vzz_1e21_V_per_m2": -4.9, "asymmetry": 0.69, "isotope": "87Rb", "quadrupole_coupling_size_MHz": 15.8, "highest_NQR_line_MHz": 8.51}, "Na": {"Vzz_1e21_V_per_m2": 1.18, "asymmetry": 0.19, "isotope": "23Na", "quadrupole_coupling_size_MHz": 2.96, "highest_NQR_line_MHz": 1.49}, "Hg": {"Vzz_1e21_V_per_m2": 4.73, "asymmetry": 0.37, "Vzz_axis": "at 54° to its shortest bond (to F)", "isotope": "201Hg", "quadrupole_coupling_size_MHz": 44.2, "highest_NQR_line_MHz": 22.6}, "F1": {"Vzz_1e21_V_per_m2": 20.7, "asymmetry": 0.05}, "F2": {"Vzz_1e21_V_per_m2": 20.6, "asymmetry": 0.12}, "F3": {"Vzz_1e21_V_per_m2": 20.7, "asymmetry": 0.05}, "F4": {"Vzz_1e21_V_per_m2": 25.3, "asymmetry": 0.07}}}, "ground_state": {"method": "r²SCAN", "program": "dft", "energy_above_hull_meV_per_atom": 35, "magnetic_order": "antiferromagnetic"}, "notes_on_the_results": {"notes": ["The remaining notes are on the crystal's structure and ground state.", "The crystal's structure is within 0.1 Å of space group P2/m."]}, "run_times": {"this_property": ["r²SCAN single point with electric field gradients (24 atoms, 96 k-points, spin-polarised): 17 s on 16 vCPUs (Intel Xeon)."]}}